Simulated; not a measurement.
{"formula": "LuRu3B2", "space_group": "P6/mmm", "property": "relaxed structure and formation energy", "method": {"name": "r²SCAN", "program": "dft", "known_error": "On alloys and other crystals with few anions or none in our tests, it missed measured formation enthalpies by 0.05 eV per atom and volumes by 1.5% on average. Its competing phases and elements may have used one too. Put on one zero, their energies agreed within 0.13 meV per atom in nine of ten, but about one magnetic run in fifty ended in another state."}, "notes": ["A learned potential took the relaxation's first steps, and DFT finished it. No distortion of lower symmetry was looked for, except any that an order of spins or orbitals brings, so the crystal may be unstable against one.", "The hull is built from a list of measured and predicted phases of these elements, in the same method. Most of those were relaxed by a learned potential and then loosely by DFT, which in a few left the potential's cell as it was.", "In our tests the cohesive energies of 22 transition metals missed by 0.4 eV per atom on average, and a compound carries its elements' errors in proportion.", "The states at the Fermi level are averaged over about 0.1 eV.", "The formation energy is relative to hcp Lu (ferromagnetic in r²SCAN, unlike the real metal; the moments lower it by about 25 meV per atom), hcp Ru and α-rhombohedral B.", "Our list of phases has no other structure of this formula, so none was compared."], "values": {"formation_energy_eV_per_atom": -0.508, "energy_above_hull_meV_per_atom": 35, "cohesive_energy_eV_per_atom": 6.44, "band_gap_eV": 0.0, "states_at_fermi_level_per_eV_per_atom": 0.59, "unenhanced_sommerfeld_coefficient_mJ_per_K2_per_mol_of_atoms": 1.39, "density_g_per_cm3": 10.77, "volume_Å3_per_atom": 12.85, "magnetic_order": "none", "dimensions_of_bonding": 3, "is_polar": false, "nearest_neighbours_Å": {"Ru–B": 2.17, "Lu–Lu": 3.01}, "neighbours": {"Lu": "2 Lu at 3.01 Å, 12 Ru at 3.11 Å and 6 B at 3.14 Å", "Ru": "4 B at 2.17 Å, 6 Ru (4 at 2.72 and 2 at 3.01 Å) and 4 Lu at 3.11 Å", "B": "6 Ru at 2.17 Å and 3 Lu at 3.14 Å"}, "lowest_mixture_of_other_formulas": [{"formula": "Lu2Ru5B4", "space_group": "Pbam", "share_of_atoms": 0.917, "formation_energy_eV_per_atom": -0.592, "structure_is_by_analogy": true}, {"formula": "Ru", "share_of_atoms": 0.083}], "energy_above_that_mixture_meV_per_atom": 35}, "measured": ["Measured at an unlisted temperature: a = 5.439 Å and c = 3.016 Å (Hiebl et al., Inorganic Chemistry, 1980; COD 4331427). The relaxed volume is 0.2% smaller.", "The measured superconducting critical temperature is 0.95 K, from the jump in specific heat, on a polycrystal (Albu Mustaf et al., arXiv:2512.16945, 2025).", "The measured Sommerfeld coefficient is 15.2 mJ/K² per mole of formula units, from the normal state's specific heat, on a polycrystal (Albu Mustaf et al., arXiv:2512.16945, 2025).", "Measured: Sommerfeld coefficient 2.53 mJ/(K² mol of atoms) (from the normal state's specific heat, on a polycrystal).", "Measured: volume 12.88 Å³/atom (diffraction)."], "structure": {"cell": {"a": 5.442, "c": 3.005}, "sites": [["Lu", "1a", 0, 0, 0], ["Ru", "3g", 0.5, 0, 0.5], ["B", "2c", "1/3", "2/3", 0]], "relaxed_in": "r²SCAN", "before_relaxation": {"source": "a measured one from the Crystallography Open Database", "space_group": "P6/mmm", "cell": {"a": 5.439, "c": 3.016}, "sites": [["Lu", "1a", 0, 0, 0], ["Ru", "3g", 0.5, 0, 0.5], ["B", "2c", "1/3", "2/3", 0]]}}, "notes_on_the_results": {"notes": ["The relaxed crystal is itself among the listed phases, one from the Materials Project, and the Materials Project or the COD lists a sample in its space group.", "No lower state came from starting with parallel or opposed spins."]}, "run_times": {"relaxation_and_ground_state": ["r²SCAN single point, 9 runs: from 5 s (6 atoms, 588 k-points, light settings) to 12 s (6 atoms, 588 k-points, spin-polarised, light settings) on 4 vCPUs, summing to 74 s.", "r²SCAN single point, 3 runs (12 atoms, spin-polarised, light settings): from 8 s (294 k-points) to 12 s (288 k-points) on 16 vCPUs (AMD EPYC), summing to 31 s.", "r²SCAN relaxation, 2 runs (6 atoms): 10 s (637 k-points, 6 steps) and 13 s (1,296 k-points, 4 steps) on 4 vCPUs.", "r²SCAN single point with band energies (6 atoms, 637 k-points, bands at 228 k-points): 11 s on 4 vCPUs (AMD EPYC).", "Together these used 15 vCPU-minutes."]}}